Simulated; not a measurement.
{"formula": "PuOs4P12", "space_group": "Im-3", "property": "relaxed structure and formation energy", "method": {"name": "r²SCAN", "program": "dft", "known_error": "On compounds of Pa to Cm in our tests, with or without rVV10, it missed over 50 measured formation enthalpies by 0.07 to 0.08 eV per atom and 147 volumes by 2.2% on average."}, "notes": ["A learned potential took the relaxation's first steps, and DFT finished it. No distortion of lower symmetry was looked for, except any that an order of spins or orbitals brings, so the crystal may be unstable against one.", "The values with spin–orbit coupling rest on a further run, with no atom moved and the spins started along c. All the others leave it out. With Pa to Cm we haven't tested the coupling's effect on the formation energy against measurement, and it can differ much between functionals and between programs.", "The hull is built from a list of measured and predicted phases of these elements, in the same method. Most of those were relaxed by a learned potential and then loosely by DFT, which in a few left the potential's cell as it was.", "In our tests the cohesive energies of 22 transition metals missed by 0.4 eV per atom on average, and a compound carries its elements' errors in proportion.", "In our tests the cohesive energies of Th to Cm missed by up to 1 eV per atom.", "The density takes Pu's mass number as 244.", "The states at the Fermi level are averaged over about 0.1 eV.", "Our list of phases has no other structure of this formula, so none was compared.", "A partly filled 5f shell has several states in r²SCAN, and a calculation can end in one that is up to 0.1 eV per atom above the lowest, with another gap and another ranking of the magnetic orders. In our tests, r²SCAN's volumes for metals with moments on plutonium ran from 6% too small to 10% too large.", "The moments on plutonium are the spins alone, without the orbital moment, which opposes the spin and is usually as large or larger. The real moments on plutonium, and their order, may be quite different, and in many such metals they vanish. With five 5f electrons plutonium's real moment is about 1 μB at most, and with six it is zero, so a larger spin here doesn't mean a larger real moment.", "Plutonium has no stable isotope, so this crystal is radioactive.", "r²SCAN can give a metal moments that are too large, or that the real one lacks, and can choose the wrong order."], "caution": "Some of these results are doubtful; see the notes after them.", "values": {"formation_energy_eV_per_atom": -0.672, "energy_above_hull_meV_per_atom": 0, "cohesive_energy_eV_per_atom": 5.16, "band_gap_eV": 0.0, "states_at_fermi_level_per_eV_per_atom": 0.15, "unenhanced_sommerfeld_coefficient_mJ_per_K2_per_mol_of_atoms": 0.36, "density_g_per_cm3": 8.66, "volume_Å3_per_atom": 15.53, "magnetic_order": "ferromagnetic", "kind_of_order_is_decided_in_this_method": false, "net_moment_μB_per_formula_unit": 4.29, "formation_energy_with_spin_orbit_eV_per_atom": -0.658, "band_gap_with_spin_orbit_eV": 0.0, "states_at_fermi_level_with_spin_orbit_per_eV_per_atom": 0.12, "dimensions_of_bonding": 3, "is_polar": false, "nearest_neighbours_Å": {"P–P": 2.31, "Os–P": 2.36, "Pu–P": 3.1}, "neighbours": {"Pu": "12 P at 3.10 Å", "Os": "6 P at 2.36 Å [OsP₆ octahedron, angles 83 to 97°]", "P": "2 P at 2.31 and 2.34 Å, 2 Os at 2.36 Å and 1 Pu at 3.10 Å"}, "shortest_distances_of_other_pairs_Å": {"Pu–Os": 3.5}, "lowest_mixture_of_other_formulas": [{"formula": "OsP3", "space_group": "P-1", "share_of_atoms": 0.706, "formation_energy_eV_per_atom": -0.538, "structure_is_by_analogy": true}, {"formula": "OsP2", "space_group": "Pnnm", "share_of_atoms": 0.176, "formation_energy_eV_per_atom": -0.607, "structure_is_from": "the Materials Project"}, {"formula": "PuP", "space_group": "Fm-3m", "share_of_atoms": 0.118, "formation_energy_eV_per_atom": -1.485, "structure_is_from": "the Materials Project"}], "energy_above_that_mixture_meV_per_atom": -10}, "structure": {"cell": {"a": 8.082}, "sites": [["Pu", "2a", 0, 0, 0], ["Os", "8c", 0.25, 0.25, 0.25], ["P", "24g", 0, 0.1428, 0.3554]], "relaxed_in": "r²SCAN", "before_relaxation": {"source": "a calculated one from the Alexandria database", "space_group": "Im-3", "cell": {"a": 8.106}, "sites": [["Pu", "2a", 0, 0, 0], ["Os", "8c", 0.25, 0.25, 0.25], ["P", "24g", 0, 0.1425, 0.3547]]}}, "notes_on_the_results": {"notes": ["Opposed spins lay about as low or lower in the rougher runs, and that order may not have been relaxed in the structure by which parallel spins then gained, so the kind of order isn't decided.", "Through its 12 P, Pu shares faces with 8 Os. Through its 6 P, Os shares faces with 2 Pu, and corners with 6 Os (Os–P–Os 118°).", "The formation energy is relative to distorted δ-Pu (not its usual form, antiferromagnetic in r²SCAN, unlike the real metal), hcp Os and black P (measured enthalpies usually start from red P or else from white P, which lies higher).", "The relaxed crystal is itself among the listed phases, one built by analogy with a form of CeOs₄P₁₂.", "Its electrons could fill whole bands, but these overlap the next by at least 0.85 eV. DFT can miss strong correlation in the 5f bands of plutonium, so the real states at the Fermi level may be quite different."]}, "run_times": {"relaxation_and_ground_state": ["The learned potential PET-OMat, first guess at the structure, which DFT may not use (17 atoms): 7 s on 4 vCPUs (AMD EPYC).", "r²SCAN single point (17 atoms, 32 k-points, spin-polarised): 64 s on 4 vCPUs (Intel Xeon).", "r²SCAN single point, 8 runs (spin-polarised): from 16 s (17 atoms, 6×6×6 k-mesh, light settings) to 3.6 min (34 atoms, 180 k-points) on 16 vCPUs, summing to 14 min.", "r²SCAN relaxation, 2 runs (spin-polarised, 5 steps): 56 s (17 atoms, 6×6×6 k-mesh) and 5.3 min (34 atoms, 96 k-points) on 16 vCPUs (Intel Xeon).", "r²SCAN single point with band energies (17 atoms, 7×7×7 k-mesh, bands at 216 k-points, spin-polarised): 3.7 min on 16 vCPUs (Intel Xeon).", "r²SCAN single point with density of states (17 atoms, 100 k-points, 800-point k-mesh for the density of states, spin-polarised): 82 s on 16 vCPUs (Intel Xeon).", "r²SCAN+SOC single point with density of states (17 atoms, 100 k-points, 800-point k-mesh for the density of states): 10 min on 16 vCPUs (Intel Xeon).", "Together these used 9.5 vCPU-hours."]}}